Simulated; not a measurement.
{"formula": "CeNiCl6", "space_group": "P-31m", "property": "refractive index and optical absorption", "method": {"name": "r²SCAN+U+rVV10 by independent particles, moved to HSE06's gap, without excitons, local fields, phonons or spin–orbit coupling", "program": "dft", "known_error": "We have no test on magnets, and in our tests on 54 other crystals with direct gaps over 1.2 eV, it missed the refractive index measured below the gap by 3% on average."}, "notes": ["The onsets share the error of HSE06's gap. In our tests on 44 magnetic insulators of 3d metals, HSE06 missed the measured gap, mostly an edge of absorption, by 0.7 eV on average, and was usually too wide.", "The remaining notes are on the crystal's structure and ground state.", "In our tests on five chlorides and bromides, the gap in r²SCAN with a U was up to 1.5 eV too narrow.", "r²SCAN+U+rVV10 can choose the wrong magnetic order, or give one to a crystal that really has none."], "caution": "The crystal's structure or ground state is in some doubt; see the notes after the results.", "structure": {"cell": {"a": 6.222, "c": 6.393}, "sites": [["Ce", "1a", 0, 0, 0], ["Ni", "1b", 0, 0, 0.5], ["Cl", "6k", 0.3139, 0, 0.2755]], "relaxed_in": "r²SCAN+U+rVV10 (U = 2.4 eV on Ni)", "starting_structure": "a calculated one from the Alexandria database"}, "values": {"refractive_index_at_long_wavelengths": 1.92, "electronic_permittivity": 3.7, "refractive_index_at_589_nm": 2.02, "refractive_index_at_589_nm_by_polarisation": {"across c": 1.93, "along c": 2.17}, "birefringence_at_long_wavelengths": 0.19, "birefringence_at_589_nm": 0.243, "abbe_number": 10, "onset_of_direct_absorption_at_1_per_μm_eV": 3.01, "onset_above_band_gap_eV": 0.14, "onset_of_direct_absorption_at_10_per_μm_eV": 3.13, "direct_absorption_at_589_nm_per_μm": 0, "efficiency_of_an_ideal_solar_cell_0.5_μm_thick_by_direct_absorption_percent": 4.5}, "ground_state": {"method": "r²SCAN+U+rVV10", "program": "dft", "energy_above_hull_meV_per_atom": 94, "magnetic_order": "antiferromagnetic"}, "notes_on_the_results": {"notes": ["Every transition is moved up by 1.34 eV, which makes the least direct gap 2.87 eV, as in HSE06. That is also its band gap, to within 0.02 eV.", "The transition across r²SCAN+U+rVV10's least direct gap is forbidden or nearly so: its Kane energy 2|p|²/m is under 0.01 eV. No transition at that point up to 3.0 eV higher has a mean Kane energy of 1 eV.", "The polarisations' onsets lie close together: their spread, from where one reaches 1 per μm to where all do, is 0.03 eV.", "Up to 10 eV, the mean ε₂, smoothed by 0.1 eV, has 5 peaks, of which the lowest in energy and the most prominent are 2.0 at 3.4 eV, 2.3 at 4.7 eV, 2.4 at 5.4 eV and 3.0 at 7.4 eV.", "Sunlight (AM1.5G) offers 2.7 mA/cm² above the band gap of 2.86 eV, of which a film 500 nm thick on a mirror, with no reflection at its front, absorbs 1.9. With only the radiative loss of a perfect absorber with that gap, a film's efficiency would be 4.5%.", "In a magnet one shift for all transitions is crude, and those within an ion's own shell, which colour many such crystals, are missing. Local fields would lower the index and the absorption most for light polarised perpendicular to its chains. r²SCAN+U+rVV10 misplaces the f levels of Ce, so the transitions from or to them are unreliable.", "The remaining notes are on the crystal's structure and ground state.", "The crystal's relaxation moved far from the starting structure.", "The crystal's relaxation began in space group C2/m with 8 atoms in the primitive cell, and ended within 0.03 Å of the higher symmetry of space group P-31m."]}, "run_times": {"this_property": ["HSE06 single point with band energies (16 atoms, 24 k-points, bands at 2 k-points, spin-polarised): 10 min on 16 vCPUs (Intel Xeon).", "r²SCAN+U+rVV10 single point with independent-particle optics, 2 runs (16 atoms, 96 k-points, spin-polarised): 53 s (1 k-point for the optics, 63 empty bands) and 38 min (111 empty bands, k·p interpolation between the k-points) on 16 vCPUs (Intel Xeon).", "Together these used 13 vCPU-hours."]}}